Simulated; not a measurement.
{"formula": "BaCN2", "space_group": "Pnma", "property": "band gap", "method": {"name": "HSE06, without phonons or spin–orbit coupling, but for the values that name the coupling", "program": "dft", "known_error": "In our tests on crystals other than halides to which it gave 4 to 6 eV, HSE06 missed 14 measured band gaps by 0.4 eV on average, nearly always too narrow, and 28 edges of absorption by as much, either way."}, "notes": ["HSE06's band edges were sought on its k-mesh, at points where the ground state's bands lie at or near their edges, and where its own levels pointed to a narrower gap. So a place that symmetry doesn't fix is usually taken from those bands, and is only rough.", "Coordinates of k are in the reciprocal axes of the conventional cell."], "structure": {"cell": {"a": 12.563, "b": 4.317, "c": 5.809}, "sites": [["Ba", "4c", 0.1321, 0.25, 0.1549], ["C", "4c", 0.3771, 0.25, 0.1527], ["N", "4c", 0.3419, 0.25, 0.9547], ["N", "4c", 0.4082, 0.25, 0.3538]], "relaxed_in": "r²SCAN", "starting_structure": "a calculated one from the Alexandria database"}, "values": {"band_gap_eV": 4.43, "gap_type": "indirect", "valence_top_at": "near k = (0, 0, 0.48)", "conduction_bottom_at": "Γ", "least_direct_gap_eV": 4.6, "least_direct_gap_at": "Γ", "band_gap_with_spin_orbit_eV": 4.43}, "ground_state": {"method": "r²SCAN", "program": "dft", "energy_above_hull_meV_per_atom": 0, "band_gap_eV": 3.61, "magnetic_order": "none"}, "notes_on_the_results": {"notes": ["Spin–orbit coupling doesn't change the gap in r²SCAN on this structure, and so is taken not to change HSE06's."]}, "run_times": {"this_property": ["HSE06 single point with band energies (16 atoms, 18 k-points, bands at 9 k-points): 12 s on 16 vCPUs (AMD EPYC).", "r²SCAN+SOC single point with band energies (16 atoms, 32 k-points, with a search for the band edges over many further k-points): 19 s on 16 vCPUs (AMD EPYC).", "Together these used 8.3 vCPU-minutes.", "Of these, the runs added for a study of the band edges with spin–orbit coupling (methods run: r²SCAN+SOC) used 5.1 vCPU-minutes.", "A calculation may also rest on runs that weren't added for it."]}}